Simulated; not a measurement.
{"formula": "C2H6N8O5", "space_group": "P-1", "property": "Bader charges", "method": {"name": "r²SCAN+rVV10, with Bader's analysis of the density", "program": "our DFT code", "known_error": "In our tests on over 100 crystals, our DFT code's and VASP's mean charges of an element differed by 0.01 e in the median, and by about 0.3 e at most, in perchlorates, where our DFT code's match a calculation with all the electrons."}, "notes": ["Sites are numbered by element in the order of the structure's list, and are given only where an element's atoms differ by 0.05 e or more.", "A Bader charge is not an oxidation state: in a salt it's usually smaller, and in an alloy it also counts how the atoms share the space.", "Our own script averages the atoms' charges, and gives any maximum of the density on a bond between two like atoms of a non-metal or metalloid to those atoms.", "The remaining notes are on the crystal's structure and ground state.", "In a crystal of molecules, the gap in r²SCAN+rVV10 was typically 35 to 45% narrower than by G₀W₀ in our tests."], "values": {"mean_charges_e": {"C": 0.45, "H": 0.44, "O": -0.6, "N": -0.07}, "charges_of_unlike_sites_e": {"H1": 0.64, "H2": 0.22, "H3": 0.5, "H4": 0.22, "H5": 0.5, "H6": 0.54, "O1": -0.77, "O2": -0.61, "O3": -0.52, "O4": -0.55, "O5": -0.58, "N1": -0.46, "N2": -0.12, "N3": -0.47, "N4": 0.0, "N5": -0.61, "N6": 0.63, "N7": -0.14, "N8": 0.64}, "mean_basin_volumes_Å3": {"C": 10.7, "H": 3.0, "O": 15.2, "N": 9.8}}, "structure": {"cell": {"a": 5.631, "b": 7.576, "c": 9.452, "alpha": 79.33, "beta": 88.4, "gamma": 77.42}, "sites": [["C", "2i", 0.0849, 0.2455, 0.4111], ["C", "2i", 0.1445, 0.1624, 0.5504], ["H", "2i", 0.0751, 0.7854, 0.9767], ["H", "2i", 0.1743, 0.2297, 0.3108], ["H", "2i", 0.1977, 0.3521, 0.8889], ["H", "2i", 0.297, 0.06, 0.6], ["H", "2i", 0.3313, 0.1563, -0.0012], ["H", "2i", 0.3301, 0.3623, 0.0462], ["O", "2i", 0.0159, 0.2877, 0.0712], ["O", "2i", 0.2577, 0.8979, 0.0408], ["O", "2i", 0.3717, 0.92, 0.2539], ["O", "2i", 0.4128, 0.7675, 0.706], ["O", "2i", 0.4538, 0.4944, 0.1508], ["N", "2i", 0.0427, 0.7628, 0.3709], ["N", "2i", 0.0492, 0.7949, 0.2227], ["N", "2i", 0.1311, 0.6357, 0.5814], ["N", "2i", 0.2122, 0.6369, 0.4488], ["N", "2i", 0.2335, 0.2891, 0.995], ["N", "2i", 0.2339, 0.8724, 0.1769], ["N", "2i", 0.264, 0.5152, 0.6937], ["N", "2i", 0.4105, 0.6032, 0.7484]], "relaxed_in": "r²SCAN+rVV10", "starting_structure": "a measured one from the Crystallography Open Database"}, "ground_state": {"method": "r²SCAN+rVV10", "program": "our DFT code", "energy_above_hull_meV_per_atom": 690, "magnetic_order": "none"}, "notes_on_the_results": {"notes": ["The remaining notes are on the crystal's structure and ground state.", "Its volume ends 5% smaller than in the measured structure from which it began. The calculation leaves out thermal and zero-point expansion."]}, "run_times": {"this_property": ["Our DFT code, r²SCAN+rVV10 single point with Bader charges (42 atoms, 112 k-points): 24 s on 16 vCPUs (AMD EPYC)."]}}